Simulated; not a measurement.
{"formula": "Ti6FeCo", "space_group": "I4/mmm", "property": "electric field gradients and quadrupole couplings", "method": {"name": "r²SCAN", "program": "dft", "known_error": "In our tests on 74 crystals, none a known magnet or with a U, 83 quadrupole couplings lay typically 10% from the measured ones, but small ones can be far off, and in four salts with nearly degenerate d orbitals Fe's Mössbauer splittings were mostly 1.6 to 3 times too large."}, "notes": ["The gradients are for atoms at rest. Vzz is the tensor's principal value of largest size. A coupling is the size of eQVzz/h, for the isotope's tabulated quadrupole moment Q (Stone, IAEA, INDC(NDS)-0833, 2021). A site's number counts its element's sites in the structure's order.", "The gradients are those of the magnetic state, whose order, uneven filling of the orbitals or slight distortion can give a site a gradient or an asymmetry that the structure's symmetry forbids. Where it makes a site's atoms differ, the largest is given. An NQR line leaves out the hyperfine field of that order, which would split it.", "The remaining notes are on the crystal's structure and ground state.", "r²SCAN puts the magnetic metals Cr, Fe and Co too low in energy beside many of their compounds, so one that has been made can seem unstable, most of all where that element is among its competing phases.", "r²SCAN can give a metal moments that are too large, or that the real one lacks, and can choose the wrong order."], "caution": "Some of these results are doubtful; see the notes after them.", "values": {"sites": {"Ti1": {"Vzz_1e21_V_per_m2": 1.08, "asymmetry": 0.0, "isotope": "49Ti", "quadrupole_coupling_size_MHz": 6.47, "highest_NQR_line_MHz": 1.39}, "Ti2": {"Vzz_1e21_V_per_m2": 0.7, "asymmetry": 0.41, "isotope": "49Ti", "quadrupole_coupling_size_MHz": 4.19, "highest_NQR_line_MHz": 0.883}, "Fe": {"Vzz_1e21_V_per_m2": -1.49, "asymmetry": 0.0}, "Co": {"Vzz_1e21_V_per_m2": -1.14, "asymmetry": 0.0, "Vzz_axis": "along c", "isotope": "59Co", "quadrupole_coupling_size_MHz": 11.5, "highest_NQR_line_MHz": 2.47}}}, "structure": {"cell": {"a": 4.25, "c": 13.468}, "sites": [["Ti", "4e", 0, 0, 0.249], ["Ti", "8g", 0, 0.5, 0.1086], ["Fe", "2a", 0, 0, 0], ["Co", "2b", 0, 0, 0.5]], "relaxed_in": "r²SCAN", "starting_structure": "a calculated one from the Alexandria database"}, "ground_state": {"method": "r²SCAN", "program": "dft", "energy_above_hull_meV_per_atom": 48, "magnetic_order": "ferrimagnetic"}, "notes_on_the_results": {"notes": ["By Löwdin's projections, Co's d orbitals hold 7.82 electrons, and dxy + dx²−y² − (dxz + dyz)/2 − dz² is 0.00, with z along the axis of Vzz. These counts move charge from anions to cations, so they compare only between sites with like neighbours, and to about 0.03 electron. A positive imbalance makes Vzz more positive, but uneven p orbitals, which aren't counted, often outweigh it.", "At Ti1, Ti2 and Fe, a coarser mesh of k-points may change the gradient by up to a quarter, or by 0.04 × 10²¹ V/m² where it is small."]}, "run_times": {"this_property": ["r²SCAN single point with electric field gradients, 2 runs (8 atoms, spin-polarised): 31 s (1,728 k-points) and 66 s (3,200 k-points) on 16 vCPUs (AMD EPYC).", "r²SCAN single point (8 atoms, 784 k-points, spin-polarised): 49 s on 4 vCPUs (AMD EPYC).", "Together these used 29 vCPU-minutes."]}}